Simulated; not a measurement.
{"formula": "ZnPd2PtO6", "space_group": "Cmmm", "property": "band gap", "method": {"name": "HSE06, without phonons or spin–orbit coupling, but for the values that name the coupling", "program": "dft", "known_error": "We have no test on such crystals, and in our tests on nine compounds of Pd, Pt or Ir without moments, none an oxide, fluoride or chloride, HSE06 missed the measured gap by 0.3 eV on average, either way."}, "notes": ["The change that spin–orbit coupling makes to the gap is from HSE06 made self-consistent with it.", "Coordinates of k are in the reciprocal axes of the conventional cell."], "caution": "Some of these results are doubtful; see the notes after them.", "values": {"band_gap_eV": 0.23, "gap_type": "direct", "valence_top_at": "zone-boundary point k = (0, 0, 0.5)", "conduction_bottom_at": "zone-boundary point k = (0, 0, 0.5)", "least_direct_gap_eV": 0.23, "band_gap_with_spin_orbit_eV": 0.06, "least_direct_gap_with_spin_orbit_eV": 0.06}, "structure": {"cell": {"a": 7.127, "b": 9.913, "c": 3.132}, "sites": [["Zn", "2a", 0, 0, 0], ["Pd", "4f", 0.25, 0.25, 0.5], ["Pt", "2b", 0.5, 0, 0], ["O", "4j", 0, 0.1492, 0.5], ["O", "8p", 0.2079, 0.3733, 0]], "relaxed_in": "r²SCAN", "starting_structure": "a calculated one from the Open Quantum Materials Database"}, "ground_state": {"method": "r²SCAN", "program": "dft", "energy_above_hull_meV_per_atom": 37, "band_gap_eV": 0.0, "band_gap_with_spin_orbit_eV": 0.0, "magnetic_order": "none"}, "notes_on_the_results": {"notes": ["In so narrow a gap the coupling may have inverted the bands, which this calculation doesn't check.", "The remaining notes are on the crystal's structure and ground state.", "The ground state's bands, in r²SCAN, touch or overlap only slightly, and that functional can close a real gap."]}, "run_times": {"this_property": ["HSE06 single point with band energies, 2 runs (10 atoms, 150 k-points): 26 s (bands at 3 k-points) and 28 s (bands at 8 k-points) on 16 vCPUs (AMD EPYC).", "HSE06 single point (10 atoms, 150 k-points): 35 s on 16 vCPUs (AMD EPYC).", "HSE06+SOC single point with band energies, 2 runs (10 atoms, 150 k-points): 3.2 min (bands at 2 k-points) and 3.6 min (bands at 3 k-points) on 16 vCPUs (AMD EPYC).", "Together these used 2.2 vCPU-hours."]}}